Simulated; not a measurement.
{"material": "amorphous Sr₀.₇Hf₀.₃O₁.₃ on monolayer MoS₂", "family": "amorphous insulators on monolayer channels", "design": {"channel": "MoS2", "host": "Sr", "guest": "Hf", "share": 0.3, "nitrogen": 0}, "what": "one periodic stack of amorphous Sr₀.₇Hf₀.₃O₁.₃ and monolayer MoS₂, with two interfaces", "formula": "Hf14Mo12Sr33H8O65S24", "method": "A stack is periodic, with one perfect trigonal prismatic sheet of 12 formula units between the two faces of a film of the insulator. The film was melted and quenched alone by the learned potential PET-MAD, with every mass set to 25 u, and four hydrogens on each face, which extra anions balance (two H₂O in an oxide). Restraints kept it within 21 Å, the anions apart, and each hydrogen on an anion near its face. That potential, with D3's dispersion, laid the sheet on the film and set the stack's height. Then r²SCAN+rVV10 relaxed its atoms for up to about eight steps at Γ, and r²SCAN at one other k-point lined up the sheet and the film's middle by the potentials at their atoms. The insulator's edges are medians over 6 cells of the glass alone, which PET-MAD quenched and r²SCAN relaxed. They are from PBE0 with 1/ε∞ of exact exchange, in one snapshot of PET-MAD's zero-point and 300 K vibrations. The sheet is cut from the 2H crystal, as r²SCAN+rVV10 relaxes that. Its edges are the free sheet's in HSE06, each moved as spin–orbit coupling moves r²SCAN's. The code is our DFT code, but for the crystal, the spin–orbit shifts and the glass's ε∞, which are VASP's.", "check_against_measurements": {"summary": "This method failed its check, against 20 barriers for holes by photoemission on MoS₂ and WS₂ of one or more layers. A change of insulator was 1.31 eV off (root mean square), where 0.5 was allowed and predicting no change gives 1.28. The values were 1.0 eV off, and the worst, one each of TiO₂ and ZnO, 2.5 eV. Three changes of channel on silica were 0.95 eV off, against 0.57. Six conduction edges by internal photoemission were from 0.4 eV too low to 1.4 eV too high. These figures are from before hydrogen was tethered to the anions in the melt. The channel's gap, which the barrier for electrons subtracts, is unchecked, as are the density, the permittivity and the bonds.", "properties": {}}, "caveats": ["The barriers rest on the dipoles of the film's faces, which the potential and the assumed amount of hydrogen set, and the standard errors leave that out. The potential feels no long-range field, and nothing keeps a film unpolarised. So a stack's barriers are for the film's middle, between faces whose own can differ by 2 eV. An insulator that is grown on a sheet may meet it quite differently, and its screening of the sheet's gap isn't included.", "A stack has a gap if r²SCAN gives it over 0.3 eV at its one k-point. The others are averaged in, and the mean is unsound if they are the majority.", "By our own rule, a cell is partly crystallised if its cations' strongest Bragg peak is over half a perfect crystal's. Glassy ones have 0.15 to 0.4 of it, and some lie between.", "The hybrid's gaps of these glasses can miss those of real films by about 2 eV either way. Silica's is 9.9 eV against a measured 8.9 (Afanas'ev and Stesmans, 2000).", "The quick quench leaves defects in some films, such as molecules of water, or silicon with under four anions."], "this_stack": {"electron_barrier_ev": null, "hole_barrier_ev": null, "r2scan_gap_at_one_k_point_ev": 0.136}, "mean_of_all_stacks": {"electron_barrier_ev": null, "hole_barrier_ev": null, "percent_with_a_gap": 25.0}, "partly_crystallised": false, "strongest_bragg_peak_of_the_cations": 0.245, "closest_pair_across_without_hydrogen": {"atoms": "S–O", "angstrom": 3.0}, "hydrogens_on_no_anion": 0, "quench_ps": 15.0, "structure_from_learned_potential": {"lattice_angstrom": [[11.0, 0.0, 0.0], [-5.5, 9.526, 0.0], [0.0, 0.0, 25.923]], "sites_fractional": [["Mo", 0.1533, 0.6366, 0.0548], ["S", 0.8209, 0.3053, 0.9949], ["S", 0.8212, 0.3031, 0.115], ["Mo", 0.3217, 0.9707, 0.054], ["S", 0.987, 0.6365, 0.9949], ["S", 0.9889, 0.6385, 0.1151], ["Mo", 0.1525, 0.1358, 0.0532], ["S", 0.8181, 0.8003, 0.9955], ["S", 0.8223, 0.8058, 0.1155], ["Mo", 0.3185, 0.4681, 0.0562], ["S", 0.9858, 0.1373, 0.994], ["S", 0.9867, 0.1366, 0.1135], ["Mo", 0.4872, 0.8031, 0.0544], ["S", 0.1552, 0.4711, 0.9952], ["S", 0.152, 0.4696, 0.1154], ["Mo", 0.4889, 0.3032, 0.0556], ["S", 0.1531, 0.9686, 0.9938], ["S", 0.1534, 0.9708, 0.1132], ["Mo", 0.6557, 0.6355, 0.0567], ["S", 0.3228, 0.3046, 0.9953], ["S", 0.3175, 0.2994, 0.1146], ["Mo", 0.8204, 0.9699, 0.0543], ["S", 0.4876, 0.6309, 0.9977], ["S", 0.4873, 0.6373, 0.1154], ["Mo", 0.654, 0.1391, 0.0546], ["S", 0.3204, 0.8029, 0.9943], ["S", 0.3212, 0.8033, 0.1137], ["Mo", 0.8217, 0.4707, 0.0555], ["S", 0.4884, 0.139, 0.9946], ["S", 0.4872, 0.1358, 0.1152], ["Mo", 0.9863, 0.8022, 0.0548], ["S", 0.6553, 0.4708, 0.996], ["S", 0.6552, 0.4695, 0.1162], ["Mo", 0.9868, 0.304, 0.0546], ["S", 0.6551, 0.9731, 0.9949], ["S", 0.6532, 0.9714, 0.1132], ["Sr", 0.5051, 0.0106, 0.2832], ["O", 0.4261, 0.174, 0.2855], ["O", 0.6258, 0.275, 0.4705], ["Hf", 0.9453, 0.0259, 0.7312], ["Sr", 0.8678, 0.3563, 0.327], ["O", 0.6638, 0.1267, 0.3601], ["O", 0.7729, 0.8594, 0.7517], ["O", 0.1713, 0.8973, 0.4549], ["O", 0.3743, 0.7039, 0.2596], ["O", 0.0996, 0.3303, 0.5954], ["O", 0.6741, 0.5698, 0.4331], ["Sr", 0.9437, 0.3601, 0.7503], ["O", 0.0523, 0.174, 0.2286], ["Sr", 0.2014, 0.4174, 0.2584], ["Sr", 0.4752, 0.8425, 0.5988], ["O", 0.1607, 0.2995, 0.8787], ["Sr", 0.6095, 0.0364, 0.7122], ["Hf", 0.8548, 0.8589, 0.5962], ["Sr", 0.8791, 0.3439, 0.482], ["O", 0.243, 0.7303, 0.8422], ["O", 0.6063, 0.3311, 0.8693], ["Sr", 0.1631, 0.1563, 0.6083], ["O", 0.2571, 0.279, 0.3203], ["Sr", 0.6167, 0.7385, 0.4723], ["Sr", 0.1401, 0.6752, 0.4161], ["Sr", 0.6967, 0.7704, 0.8382], ["Sr", 0.4045, 0.3093, 0.4841], ["Hf", 0.4684, 0.3608, 0.3151], ["O", 0.1097, 0.7285, 0.7415], ["O", 0.4203, 0.9407, 0.5219], ["Sr", 0.5751, 0.7057, 0.2386], ["Sr", 0.3212, 0.5469, 0.8554], ["O", 0.3115, 0.1208, 0.5482], ["O", 0.2024, 0.8156, 0.6013], ["O", 0.9283, 0.1612, 0.3308], ["Sr", 0.4165, 0.698, 0.3495], ["O", 0.6685, 0.8007, 0.5596], ["Sr", 0.9749, 0.5721, 0.5932], ["O", 0.0018, 0.4717, 0.2474], ["O", 0.4114, 0.9642, 0.7787], ["Sr", 0.4768, 0.0277, 0.4315], ["Hf", 0.4755, 0.3101, 0.6918], ["O", 0.1581, 0.523, 0.3502], ["Hf", 0.9141, 0.0344, 0.2757], ["O", 0.4002, 0.031, 0.8757], ["Hf", 0.7581, 0.0145, 0.384], ["Hf", 0.5823, 0.5819, 0.5905], ["O", 0.795, 0.6428, 0.5666], ["O", 0.5127, 0.7717, 0.9], ["O", 0.4539, 0.254, 0.7742], ["O", 0.7146, 0.3056, 0.7823], ["O", 0.667, 0.0753, 0.6231], ["Hf", 0.8814, 0.221, 0.6178], ["O", 0.6464, 0.0529, 0.8397], ["O", 0.9618, 0.4147, 0.6625], ["Sr", 0.904, 0.7028, 0.4819], ["Hf", 0.5333, 0.1541, 0.8189], ["O", 0.436, 0.4199, 0.2326], ["Sr", 0.2224, 0.0377, 0.3564], ["O", 0.8831, 0.1449, 0.6917], ["Sr", 0.5422, 0.6713, 0.7175], ["O", 0.4229, 0.5975, 0.6226], ["Hf", 0.2294, 0.9181, 0.5338], ["O", 0.3047, 0.8694, 0.3487], ["Hf", 0.2861, 0.7274, 0.7604], ["Sr", 0.235, 0.2452, 0.7922], ["Sr", 0.0823, 0.8326, 0.8281], ["O", 0.884, 0.4964, 0.4094], ["O", 0.0177, 0.8968, 0.546], ["O", 0.516, 0.5217, 0.8231], ["O", 0.8842, 0.164, 0.4345], ["O", 0.1013, 0.9997, 0.7622], ["O", 0.5657, 0.8727, 0.4147], ["O", 0.7355, 0.985, 0.228], ["O", 0.4627, 0.1334, 0.6724], ["O", 0.5303, 0.5726, 0.3208], ["Sr", 0.7768, 0.7122, 0.3507], ["Sr", 0.1697, 0.7191, 0.2737], ["O", 0.4506, 0.2799, 0.3906], ["O", 0.7155, 0.7214, 0.6506], ["O", 0.6321, 0.4941, 0.724], ["O", 0.9325, 0.9345, 0.876], ["Sr", 0.9916, 0.069, 0.4896], ["O", 0.4775, 0.7627, 0.7991], ["Hf", 0.668, 0.4016, 0.4085], ["O", 0.3988, 0.7895, 0.6949], ["Sr", 0.2272, 0.9377, 0.6877], ["O", 0.2851, 0.2861, 0.693], ["O", 0.2921, 0.9295, 0.2218], ["O", 0.2209, 0.5195, 0.7631], ["Sr", 0.8981, 0.14, 0.8696], ["O", 0.9861, 0.1749, 0.7863], ["O", 0.5338, 0.3892, 0.619], ["Sr", 0.2375, 0.4905, 0.5327], ["O", 0.8236, 0.3236, 0.5685], ["O", 0.0788, 0.5906, 0.5051], ["O", 0.9925, 0.9409, 0.6624], ["O", 0.8382, 0.8858, 0.4238], ["Hf", 0.6479, 0.4594, 0.8003], ["O", 0.9104, 0.063, 0.5804], ["Sr", 0.2394, 0.1199, 0.2268], ["O", 0.6852, 0.433, 0.33], ["O", 0.7245, 0.885, 0.3182], ["O", 0.4751, 0.5273, 0.5233], ["Sr", 0.2118, 0.4662, 0.6694], ["O", 0.1886, 0.3041, 0.4742], ["O", 0.8248, 0.6396, 0.8087], ["Sr", 0.5678, 0.1961, 0.576], ["Hf", 0.4466, 0.8827, 0.8543], ["Sr", 0.1247, 0.3098, 0.3877], ["Sr", 0.8712, 0.6982, 0.7148], ["O", 0.0165, 0.9314, 0.2944], ["H", 0.9577, 0.4476, 0.214], ["H", 0.3019, 0.8949, 0.189], ["H", 0.4722, 0.3963, 0.2028], ["H", 0.7623, 0.0362, 0.196], ["H", 0.5256, 0.7866, 0.9365], ["H", 0.5479, 0.3295, 0.8969], ["H", 0.9434, 0.9204, 0.912], ["H", 0.1894, 0.2788, 0.9111]]}, "structure_after_r2scan": {"lattice_angstrom": [[11.0, 0.0, 0.0], [-5.5, 9.526, 0.0], [0.0, 0.0, 25.923]], "sites_fractional": [["Mo", 0.1011, 0.6033, 0.0569], ["S", 0.7672, 0.2705, 0.9969], ["S", 0.7678, 0.2706, 0.1178], ["Mo", 0.269, 0.9374, 0.057], ["S", 0.9344, 0.6035, 0.9968], ["S", 0.9351, 0.6036, 0.1175], ["Mo", 0.1, 0.1022, 0.0573], ["S", 0.7663, 0.769, 0.9972], ["S", 0.7677, 0.7702, 0.1176], ["Mo", 0.2658, 0.4349, 0.0585], ["S", 0.934, 0.1035, 0.9968], ["S", 0.9346, 0.1039, 0.1169], ["Mo", 0.4337, 0.7696, 0.0568], ["S", 0.1014, 0.4361, 0.9972], ["S", 0.0993, 0.4363, 0.118], ["Mo", 0.4347, 0.2695, 0.0578], ["S", 0.1012, 0.936, 0.997], ["S", 0.1014, 0.936, 0.1175], ["Mo", 0.6006, 0.6024, 0.0578], ["S", 0.2678, 0.2695, 0.9981], ["S", 0.2661, 0.2674, 0.1181], ["Mo", 0.7674, 0.9371, 0.0572], ["S", 0.4315, 0.5982, 0.9984], ["S", 0.4339, 0.604, 0.1179], ["Mo", 0.6001, 0.1051, 0.0576], ["S", 0.2682, 0.7703, 0.9963], ["S", 0.2678, 0.7694, 0.1166], ["Mo", 0.7685, 0.4372, 0.0572], ["S", 0.4349, 0.1048, 0.9968], ["S", 0.4337, 0.1032, 0.1181], ["Mo", 0.9341, 0.7695, 0.0573], ["S", 0.6009, 0.4365, 0.9974], ["S", 0.6023, 0.4365, 0.1178], ["Mo", 0.9338, 0.2698, 0.0573], ["S", 0.6019, 0.9408, 0.9979], ["S", 0.599, 0.9366, 0.1173], ["Sr", 0.5116, 0.0162, 0.2854], ["O", 0.4736, 0.2073, 0.2716], ["O", 0.6435, 0.2878, 0.4698], ["Hf", 0.9637, 0.0417, 0.7296], ["Sr", 0.8774, 0.3628, 0.3273], ["O", 0.6793, 0.1354, 0.3574], ["O", 0.7928, 0.8763, 0.7512], ["O", 0.1828, 0.9077, 0.4536], ["O", 0.3957, 0.7314, 0.2592], ["O", 0.1168, 0.3439, 0.5941], ["O", 0.6825, 0.579, 0.433], ["Sr", 0.9654, 0.3785, 0.7495], ["O", 0.0613, 0.1626, 0.223], ["Sr", 0.1992, 0.401, 0.2585], ["Sr", 0.4912, 0.8581, 0.5983], ["O", 0.1793, 0.3105, 0.8791], ["Sr", 0.6272, 0.0548, 0.7114], ["Hf", 0.8718, 0.8736, 0.5956], ["Sr", 0.8965, 0.3576, 0.4812], ["O", 0.2602, 0.7434, 0.8423], ["O", 0.6168, 0.3475, 0.8709], ["Sr", 0.1815, 0.1697, 0.6075], ["O", 0.2656, 0.262, 0.3179], ["Sr", 0.6351, 0.7548, 0.4728], ["Sr", 0.1559, 0.6839, 0.4174], ["Sr", 0.7124, 0.7824, 0.8371], ["Sr", 0.4234, 0.3281, 0.4833], ["Hf", 0.4817, 0.3621, 0.3136], ["O", 0.1288, 0.7454, 0.7416], ["O", 0.4321, 0.95, 0.5196], ["Sr", 0.5786, 0.7, 0.2368], ["Sr", 0.3353, 0.5551, 0.8501], ["O", 0.3292, 0.1367, 0.5458], ["O", 0.2173, 0.8341, 0.6001], ["O", 0.9447, 0.1688, 0.325], ["Sr", 0.4346, 0.7089, 0.3482], ["O", 0.6852, 0.818, 0.5598], ["Sr", 0.9888, 0.5865, 0.5927], ["O", 0.0133, 0.4739, 0.2469], ["O", 0.4329, 0.9801, 0.7823], ["Sr", 0.4962, 0.0428, 0.4307], ["Hf", 0.4953, 0.3246, 0.6907], ["O", 0.1748, 0.5325, 0.3482], ["Hf", 0.925, 0.0283, 0.2736], ["O", 0.4275, 0.0449, 0.8804], ["Hf", 0.7756, 0.0255, 0.3812], ["Hf", 0.5991, 0.5978, 0.5903], ["O", 0.81, 0.6598, 0.5648], ["O", 0.5209, 0.7678, 0.8999], ["O", 0.4802, 0.2649, 0.773], ["O", 0.7416, 0.3225, 0.7881], ["O", 0.684, 0.0903, 0.6219], ["Hf", 0.8978, 0.2355, 0.617], ["O", 0.667, 0.0624, 0.8426], ["O", 0.9801, 0.4297, 0.661], ["Sr", 0.9197, 0.7182, 0.4807], ["Hf", 0.5583, 0.1689, 0.8222], ["O", 0.4328, 0.4248, 0.2291], ["Sr", 0.2123, 0.0294, 0.3669], ["O", 0.8991, 0.1604, 0.691], ["Sr", 0.5613, 0.6887, 0.7166], ["O", 0.4422, 0.6144, 0.6241], ["Hf", 0.2445, 0.9336, 0.5325], ["O", 0.3149, 0.8825, 0.3499], ["Hf", 0.306, 0.7461, 0.7597], ["Sr", 0.2574, 0.2522, 0.791], ["Sr", 0.0943, 0.8405, 0.8265], ["O", 0.8983, 0.5104, 0.409], ["O", 0.0348, 0.9142, 0.5445], ["O", 0.5311, 0.5314, 0.8205], ["O", 0.9027, 0.1801, 0.4299], ["O", 0.116, 0.0105, 0.7616], ["O", 0.5851, 0.8853, 0.4126], ["O", 0.7632, 0.9512, 0.2177], ["O", 0.4815, 0.1482, 0.6706], ["O", 0.5339, 0.5716, 0.3187], ["Sr", 0.7856, 0.7163, 0.3498], ["Sr", 0.1781, 0.7179, 0.2782], ["O", 0.4659, 0.2801, 0.3883], ["O", 0.7342, 0.7352, 0.6499], ["O", 0.6541, 0.5073, 0.723], ["O", 0.9437, 0.9449, 0.8783], ["Sr", 0.0053, 0.086, 0.4895], ["O", 0.4956, 0.7763, 0.7984], ["Hf", 0.6827, 0.414, 0.4084], ["O", 0.4181, 0.8129, 0.6947], ["Sr", 0.2447, 0.953, 0.6866], ["O", 0.3034, 0.2966, 0.6928], ["O", 0.2952, 0.9212, 0.2209], ["O", 0.2405, 0.5387, 0.7607], ["Sr", 0.9182, 0.1539, 0.8653], ["O", 0.0124, 0.1946, 0.7841], ["O", 0.5501, 0.4046, 0.618], ["Sr", 0.2533, 0.5068, 0.5319], ["O", 0.8408, 0.3385, 0.5675], ["O", 0.0918, 0.6027, 0.5047], ["O", 0.0103, 0.9589, 0.6614], ["O", 0.8597, 0.9012, 0.4207], ["Hf", 0.6664, 0.4716, 0.7992], ["O", 0.9264, 0.0789, 0.5796], ["Sr", 0.2489, 0.1098, 0.2326], ["O", 0.7007, 0.4477, 0.3302], ["O", 0.7357, 0.8922, 0.3158], ["O", 0.4898, 0.5446, 0.5233], ["Sr", 0.2298, 0.4769, 0.669], ["O", 0.2045, 0.3194, 0.472], ["O", 0.8409, 0.6545, 0.8083], ["Sr", 0.5852, 0.2122, 0.5748], ["Hf", 0.4642, 0.8923, 0.855], ["Sr", 0.1397, 0.3167, 0.3852], ["Sr", 0.89, 0.7155, 0.7147], ["O", 0.0262, 0.9287, 0.2955], ["H", 0.9641, 0.4528, 0.2145], ["H", 0.3332, 0.8743, 0.2006], ["H", 0.4744, 0.39, 0.2048], ["H", 0.7996, 0.0046, 0.1864], ["H", 0.535, 0.7802, 0.9364], ["H", 0.5476, 0.3453, 0.8942], ["H", 0.968, 0.9393, 0.9136], ["H", 0.2119, 0.287, 0.9099]]}, "definitions": "The barrier for holes is the channel's valence edge less the insulator's, and that for electrons is the insulator's conduction edge less the channel's. By our own rule, the glass's valence edge passes over one filled level for every 20 anions, which in oxides usually puts it 0.2 to 0.7 eV under the highest, and with nitrogen can put it further. Its conduction edge passes over up to as many empty levels that are spread over fewer than ten atoms.", "notes_on_the_results": {"why_null": "Most of this design's stacks have no gap, so charge can cross their interfaces and pin the line-up. The mean barriers are left null, as are those of each stack with no gap."}, "run_times": ["r²SCAN and HSE06 on the channel in our DFT code, 2 runs (3 to 12 atoms): 8 to 30 s each on 16 vCPUs (AMD EPYC, Intel Xeon).", "melt, quench and vibrations of the glass with PET-MAD, 6 runs (99 atoms): 1,727 to 2,499 s each on 4 vCPUs (AMD EPYC).", "r²SCAN relaxation of the glass in our DFT code, 6 runs (99 atoms): 224 to 1,028 s each on 16 vCPUs (AMD EPYC, Intel Xeon).", "levels of the glass in our DFT code, once with HSE06 and twice with dielectric-dependent PBE0, 6 runs (99 atoms): 492 to 1,170 s each on 16 vCPUs (AMD EPYC, Intel Xeon).", "melt and quench of the film with PET-MAD, 16 runs (120 atoms): 1,386 to 1,909 s each on 4 vCPUs (AMD EPYC).", "relaxation of the sheet on the film with PET-MAD and D3, 16 runs (156 atoms): 379 to 689 s each on 4 vCPUs (AMD EPYC).", "r²SCAN+rVV10 relaxation of the stack in our DFT code, 16 runs (156 atoms): 99 to 565 s each on 16 vCPUs (AMD EPYC, Intel Xeon)."]}